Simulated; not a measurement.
{"formula": "MgIr3B2", "space_group": "P6/mmm", "property": "optical response and colour of a metal", "method": {"name": "r²SCAN", "program": "dft", "known_error": "In our tests on 21 metals, its reflectance near 633 nm missed the measured one by 4 percentage points in the median, but by 19 to 28 in copper, TiN and AuAl₂, and in an earlier test by 38 in VN."}, "notes": ["The spectrum is that of independent particles, without local fields or spin–orbit coupling. The free electrons' damping isn't calculated, but taken as 0.1 eV. The transitions between bands are smeared by 0.1 eV, and their lifetimes, which would smooth peaks and dips, are left out.", "A reflectance is a flat surface's at normal incidence, and the colour is that of its mirror reflection in daylight. They and ε are means over polarisations. The film is free-standing and has that mean ε, and the sunlight is AM1.5G. The sphere is far smaller than the wavelength, and a value for a range is a mean over photon energy. The dip is the lowest clear local minimum from 390 to 750 nm, and its place is only rough.", "The lowest plasmon is taken as the first energy at which ε₁ rises through zero with an ε₂ under 2, or under 5 if that zero is sharp. The strongest peak of energy loss can lie far higher. Over 8 eV ε₁ often grazes zero, so the plasmon can be many eV wide, and another zero could have counted. Its energy hasn't been tested against measurement."], "structure": {"cell": {"a": 5.549, "c": 2.885}, "sites": [["Mg", "1a", 0, 0, 0], ["Ir", "3g", 0.5, 0, 0.5], ["B", "2c", "1/3", "2/3", 0]], "relaxed_in": "r²SCAN", "starting_structure": "a calculated one from the Open Quantum Materials Database"}, "values": {"unscreened_plasma_energy_of_free_electrons_eV": 4.8, "polarisation_of_plasmon_and_onset": "none, as they are those of the mean ε", "lowest_plasmon_eV": 23.39, "interband_onset_eV": null, "reflectance_percent": {"450 nm": 46, "550 nm": 45, "633 nm": 41, "650 nm": 39}, "permittivity_at_633_nm": {"ε1": 11, "ε2": 12}, "dip_in_reflectance": {"wavelength_nm": 730, "reflectance_percent": 37}, "interband_ε2": {"0.5 eV": 4.5, "0.75 eV": 16, "1 eV": 19, "1.25 eV": 11, "1.5 eV": 9.8, "2 eV": 13, "3 eV": 14, "5 eV": 11}, "colour_CIELAB": {"L*": 73, "a*": -2, "b*": -2, "C*": 3}, "sunlight_absorbed_by_an_opaque_piece_percent": 51, "daylight_through_a_10_nm_film_percent": 27, "width_of_hyperbolic_range_eV": 0.0, "absorption_of_a_small_sphere_in_water_um2_per_um3": {"400 to 700 nm": 12, "700 to 1350 nm": 8.5}, "mean_interband_ε2_from_800_to_2500_nm": 14}, "ground_state": {"method": "r²SCAN", "program": "dft", "energy_above_hull_meV_per_atom": 10, "magnetic_order": "none"}, "notes_on_the_results": {"notes": ["The free electrons' plasma energy is 4.80 eV (4.8 across c and 4.9 along c). The mean ε₁ first rises through zero at 1.31 eV, but with an ε₂ of 12 that is too damped to count as a plasmon. The lowest zero that is sharp, or has little loss, is the plasmon at 23.39 eV.", "Up to 8 eV, the mean ε₂ of the transitions between bands has local peaks of 30 at 0.9 eV, 18 at 2.6 eV and 11 at 5.0 eV. It is already over 1 at 0.3 eV, the lowest energy that is looked at, so no onset is given. A clear window, in which it stays under 1 just above the plasmon, is looked for only where the plasmon lies under 5 eV.", "At 633 nm, depending on the polarisation, it reflects 40% across c and 43% along c, a contrast of 3 points.", "Between 0.5 and 5 eV, a small sphere of it in water absorbs with its most prominent peak at 1.42 eV, where its cross-section for each volume is 11 μm² per μm³ and ε is 0.21 + 11i for the polarisation that absorbs most. By 5 eV that cross-section has risen further, to 41. The sphere's plasmon needs ε₁ near −3.5 and a small ε₂.", "From 0.99 eV to 1.40 eV, ε₁ is negative for one polarisation and positive for another, and that is the widest of several such stretches. But to count as hyperbolic it has to be larger in size than ε₂ in both, and no such range is 0.05 eV wide. Within that stretch it comes nearest at 1.26 eV, where ε is −3.9 + 12i across c and 4.0 + 13i along c."]}, "run_times": {"this_property": ["r²SCAN single point with independent-particle optics (6 atoms, 960 k-points, 74 bands, k·p interpolation between the k-points): 36 s on 4 vCPUs (AMD EPYC)."]}}